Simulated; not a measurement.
{"formula": "TaNi2B4", "space_group": "Immm", "property": "relaxed structure and formation energy", "method": {"name": "r²SCAN", "program": "dft", "known_error": "On alloys and other crystals with few anions or none in our tests, it missed measured formation enthalpies by 0.05 eV per atom and volumes by 1.5% on average. Its competing phases and elements may have used any of our builds. Put on one zero, their energies agreed within 0.13 meV per atom in nine of ten, but about one magnetic run in fifty ended in another state."}, "notes": ["A learned potential took the relaxation's first steps, and DFT finished it. No distortion of lower symmetry was looked for, except any that an order of spins or orbitals brings, so the crystal may be unstable against one.", "The values with spin–orbit coupling rest on a further run, with no atom moved. All the others leave it out.", "The hull is built from a list of measured and predicted phases of these elements, in the same method. Most of those were relaxed by a learned potential and then loosely by DFT, which in a few left the potential's cell as it was.", "In our tests the cohesive energies of 22 transition metals missed by 0.4 eV per atom on average, and a compound carries its elements' errors in proportion.", "The states at the Fermi level are averaged over about 0.1 eV.", "A label such as B1 counts that element's sites, in the structure's order.", "The formation energy is relative to bcc Ta, ferromagnetic fcc Ni and α-rhombohedral B.", "Our list of phases has no other structure of this formula, so none was compared."], "structure": {"cell": {"a": 3.028, "b": 3.182, "c": 12.459}, "sites": [["Ta", "2a", 0, 0, 0], ["Ni", "4j", 0.5, 0, 0.1879], ["B", "4i", 0, 0, 0.4261], ["B", "4j", 0.5, 0, 0.3537]], "relaxed_in": "r²SCAN", "before_relaxation": {"source": "a calculated one from the Alexandria database", "space_group": "Immm", "cell": {"a": 3.045, "b": 3.206, "c": 12.526}, "sites": [["Ta", "2a", 0, 0, 0], ["Ni", "4j", 0.5, 0, 0.1883], ["B", "4i", 0, 0, 0.4263], ["B", "4j", 0.5, 0, 0.3547]]}}, "values": {"formation_energy_eV_per_atom": -0.447, "energy_above_hull_meV_per_atom": 39, "cohesive_energy_eV_per_atom": 6.45, "band_gap_eV": 0.0, "states_at_fermi_level_per_eV_per_atom": 0.38, "unenhanced_sommerfeld_coefficient_mJ_per_K2_per_mol_of_atoms": 0.89, "density_g_per_cm3": 9.45, "volume_Å3_per_atom": 8.57, "magnetic_order": "none", "formation_energy_with_spin_orbit_eV_per_atom": -0.444, "band_gap_with_spin_orbit_eV": 0.0, "states_at_fermi_level_with_spin_orbit_per_eV_per_atom": 0.38, "dimensions_of_bonding": 3, "is_polar": false, "nearest_neighbours_Å": {"B–B": 1.76, "Ni–B": 2.06, "Ta–B": 2.38}, "neighbours": {"Ta": "12 B (8 at 2.38 and 4 at 2.42 Å), 4 Ni at 2.79 Å and 4 Ta (2 at 3.03 and 2 at 3.18 Å)", "Ni": "7 B (1 at 2.06, 2 at 2.13 and 4 at 2.26 Å), 4 Ni at 2.69 Å and 2 Ta at 2.79 Å", "B1": "3 B (2 at 1.76 and 1 at 1.84 Å), 2 Ni at 2.13 Å and 4 Ta at 2.38 Å", "B2": "2 B at 1.76 Å (118° apart), 5 Ni (1 at 2.06 and 4 at 2.26 Å) and 2 Ta at 2.42 Å"}, "lowest_mixture_of_other_formulas": [{"formula": "Ni4B3", "space_group": "Pnma", "share_of_atoms": 0.5, "formation_energy_eV_per_atom": -0.283, "structure_is_from": "the Materials Project"}, {"formula": "Ta5B12", "space_group": "R-3m", "share_of_atoms": 0.486, "formation_energy_eV_per_atom": -0.711, "structure_is_from": "our own calculations"}, {"formula": "B", "share_of_atoms": 0.014}], "energy_above_that_mixture_meV_per_atom": 39}, "notes_on_the_results": {"notes": ["The relaxed crystal is itself among the listed phases, one built by analogy with a form of TaMn₂B₄.", "No lower state came from starting with parallel or opposed spins."]}, "run_times": {"relaxation_and_ground_state": ["The learned potential PET-OMat, first guess at the structure, which DFT may not use (7 atoms): 7 s on 4 vCPUs (Intel Xeon).", "r²SCAN single point, 9 runs: from 6 s (7 atoms, 512 k-points, light settings) to 23 s (14 atoms, 256 k-points, spin-polarised, light settings) on 4 vCPUs (AMD EPYC), summing to 1.7 min.", "r²SCAN single point, 3 runs (14 atoms, spin-polarised, light settings): from 8 s to 12 s (both of those: 288 k-points) on 16 vCPUs (AMD EPYC), summing to 32 s.", "r²SCAN relaxation (7 atoms, 576 k-points, 6 steps): 13 s on 4 vCPUs (AMD EPYC).", "r²SCAN relaxation (7 atoms, 1,600 k-points, 5 steps): 9 s on 16 vCPUs (AMD EPYC).", "r²SCAN single point with band energies (7 atoms, 800 k-points, bands at 571 k-points): 6 s on 16 vCPUs (AMD EPYC).", "r²SCAN single point with density of states (7 atoms, 405 k-points, 3,240-point k-mesh for the density of states): 10 s on 4 vCPUs (AMD EPYC).", "r²SCAN+SOC single point with density of states (7 atoms, 405 k-points, 3,240-point k-mesh for the density of states): 18 s on 16 vCPUs (AMD EPYC).", "Together these used 26 vCPU-minutes."]}}